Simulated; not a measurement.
{"formula": "C8H24Cl4N2Pb", "space_group": "Cmc2_1", "property": "orbital make-up of the electronic states", "method": {"name": "r²SCAN+rVV10, with Löwdin's projections of the states", "program": "our DFT code", "known_error": "In our tests on 61 crystals, our DFT code and VASP agreed within 0.05 eV on a centre and 1 point on a share nine times in ten, but another choice of orbitals often changes a share by 10 to 60% of itself, and typically moves a centre by 0.1 eV, or by 0.3 for an early metal's d and 0.7 for a metal's p."}, "notes": ["Our DFT code projects the states on free atoms' orbitals, made orthogonal by Löwdin's method, and our own script averages over energy, so counts and shares are approximate.", "A shell's centre is the mean energy of the middle 80% of its filled states, over all its element's atoms, and its marks are the means around their 10% and 90% points. Its count includes its share of the bonds, so a formally empty shell has one too.", "What a shell has below the lowest energy that is counted, as in the 2s bands of N, O and F, is left out, so its count can be short.", "Energies are from the valence-band top, and states are counted down to −12 eV, or −17 for Pb 6s. A shell may have gaps between its marks, so its centre is a mean and needn't be a level. Weight in a distant band can pull a mark far out, and the centre too.", "The shares of the highest filled and the lowest empty state are means over any states that are degenerate with them. Those within 0.3 eV can differ, since a flatter band nearby can outweigh that state.", "The rest of the states lies in shells that aren't named, such as most elements' outer s, or in no orbital, as between the atoms.", "These states are calculated without spin–orbit coupling, which would split Pb 6p.", "The remaining notes are on the crystal's structure and ground state.", "Without spin–orbit coupling, the gap in r²SCAN+rVV10 of a halide of Tl or Pb is typically about 10% too narrow.", "With spin–orbit coupling a gap in r²SCAN+rVV10 is usually too narrow, so it needn't be nearer the real one than the gap without."], "structure": {"cell": {"a": 27.25, "b": 7.938, "c": 7.722}, "sites": [["N", "8b", 0.0874, 0.1628, -0.0041], ["H", "8b", 0.0503, 0.1766, 0.0081], ["H", "8b", 0.0959, 0.1826, 0.8664], ["H", "8b", 0.0959, 0.0393, 0.0276], ["H", "8b", 0.1021, 0.259, 0.2428], ["H", "8b", 0.1011, 0.4108, 0.0745], ["H", "8b", 0.1789, 0.1349, 0.1116], ["H", "8b", 0.1786, 0.2958, 0.9549], ["H", "8b", 0.1867, 0.3482, 0.3462], ["H", "8b", 0.1844, 0.511, 0.1923], ["H", "8b", 0.228, 0.0553, 0.7779], ["H", "8b", 0.2378, 0.0958, 0.5557], ["H", "8b", 0.236, 0.2636, 0.7045], ["Pb", "4a", 0, 0.2629, 0.567], ["C", "8b", 0.1135, 0.2848, 0.1099], ["C", "8b", 0.1684, 0.2664, 0.0888], ["C", "8b", 0.1965, 0.3808, 0.2127], ["C", "8b", 0.2516, 0.3662, 0.1867], ["Cl", "4a", 0, 0.0475, 0.2637], ["Cl", "4a", 0, 0.4169, 0.8975], ["Cl", "8b", 0.1058, 0.2255, 0.5939]], "relaxed_in": "r²SCAN+rVV10", "starting_structure": "a measured one from the Crystallography Open Database"}, "values": {"filled_shells": {"N 2p": {"electrons_per_atom": 3.9, "centre_eV": -7.93, "lower_mark_eV": -9.7, "upper_mark_eV": -4.7}, "H 1s": {"electrons_per_atom": 0.7, "centre_eV": -5.41, "lower_mark_eV": -10.0, "upper_mark_eV": -2.6}, "Pb 6s": {"electrons_per_atom": 2.0, "centre_eV": -6.21, "lower_mark_eV": -8.3, "upper_mark_eV": -0.6}, "Pb 6p": {"electrons_per_atom": 1.0, "centre_eV": -2.87, "lower_mark_eV": -3.6, "upper_mark_eV": -2.1}, "C 2p": {"electrons_per_atom": 3.1, "centre_eV": -4.59, "lower_mark_eV": -8.2, "upper_mark_eV": -2.7}, "Cl 3p": {"electrons_per_atom": 5.6, "centre_eV": -1.9, "lower_mark_eV": -3.2, "upper_mark_eV": -1.2}}, "shares_within_0.3_eV_of_the_valence_band_top_percent": {"Cl 3p": 71, "Pb 6s": 25, "Pb 6p": 2, "the rest": 1}, "shares_within_0.3_eV_of_the_conduction_band_bottom_percent": {"Pb 6p": 79, "Cl 3p": 7, "H 1s": 1, "the rest": 13}, "shares_of_the_highest_filled_state_percent": {"Cl 3p": 71, "Pb 6s": 27, "Pb 6p": 1, "the rest": 1}, "shares_of_the_lowest_empty_state_percent": {"Pb 6p": 82, "Cl 3p": 5, "the rest": 12}}, "ground_state": {"method": "r²SCAN+rVV10", "program": "our DFT code", "energy_above_hull_meV_per_atom": 46, "magnetic_order": "none"}, "run_times": {"this_property": ["Our DFT code, r²SCAN+rVV10 single point with density of states (78 atoms, 4×4×4 k-mesh, 448-point k-mesh for the density of states): 4.7 min on 16 vCPUs (AMD EPYC)."]}}